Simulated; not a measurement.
{"material": "amorphous SiO₂/largely crystalline HfO₂ with an oxide layer of 75% Th and 25% Sr", "family": "dipole layers between amorphous silica and largely crystalline hafnia", "design": {"dopant": "Sr", "codopant": "Th", "share": 75}, "added_cations_1e14_per_cm2": {"Sr": 1.81, "Th": 5.44}, "method": "Learned potentials made this structure. NEP89 quenched the two films, and PET-MAD relaxed them, and then, with every mass set to 25 u, melted the middle of the stack at 5000 K, held it at 3200 K for 4.5 ps, cooled it to 1400 K in 9 ps and then to 100 K, and relaxed it. r²SCAN at 500 eV (PAW, Γ point, dipole correction) then relaxed it for up to 12 steps, towards 0.12 eV/Å. Atoms tagged 0 stayed where the potentials put them, and those tagged 2 moved as one body. The undoped stacks' and crystalline oxides' values were calculated beforehand in the DFT code, with the same PAW files. A threshold shift is the vacuum step of a blank, which is the same stack with a layer of HfO₂, less this stack's.", "check_against_measurements": "This method missed its check: for six elements, differences between mean shifts were 0.32 V off, where 0.25 was allowed and predicting no change gives 0.44. That supports a large change's direction, and not its size. The other quantities are unchecked. Measured with Sr alone, in other stacks: the most negative of five caps of unknown dose (Kirsch et al., Applied Physics Letters, 2008), whose shifts were 0.25 to 0.6 V in size (Sivasubramani et al., VLSI Symposium 2007). No measured shift was compared for Th.", "limits": "There is no silicon channel, gate metal or fixed charge, and the layer was put at the interface by hand. The potentials have no explicit long-range electrostatics. PET-MAD's energies favour large dipoles more than r²SCAN's do, so it probably exaggerates differences between layers. The slab's free faces can set its gap. The melt's height is fixed by an assumed volume for each oxide, which the added thickness mostly repeats.", "note": "This is one small glass. Its step scatters from glass to glass by 0.6 to 1.2 V, depending on the layer, so only the mean of many is a prediction. A state's shares are as the DFT code divides it among the atoms, and another division would give other shares.", "zero_of_the_shifts": "The blank only adds HfO₂ to HfO₂, which should shift nothing, yet its vacuum step lies 0.26 ± 0.05 V from that of the stack with no layer, for an unknown cause. So the zero of these shifts is unsure by about that much, and those from the blank were mostly more negative than the measured ones.", "threshold_shift_of_all_cells_V": {"mean": -0.555, "standard_error": 0.072, "cells": 128, "mean_from_the_stack_with_no_layer": -0.291}, "r2SCAN": {"vacuum_step_hafnia_less_silica_eV": -2.193, "slab_gap_eV": 3.457, "highest_filled_state_shares": {"O": 0.95, "Si": 0.03, "Hf": 0.0, "Sr": 0.0, "Th": 0.02}, "lowest_empty_state_shares": {"O": 0.4, "Si": 0.0, "Hf": 0.6, "Sr": 0.0, "Th": 0.01}, "threshold_shift_V": 0.827, "largest_force_left_eV_per_angstrom": 0.06, "dopants": {"Sr": {"effective_coordination_number": 5.35, "oxygen_bond_angstrom": 2.564, "share_of_its_oxygens_on_Si": 0.27, "share_of_its_oxygens_on_Hf": 0.55}, "Th": {"effective_coordination_number": 5.64, "oxygen_bond_angstrom": 2.345, "share_of_its_oxygens_on_Si": 0.37, "share_of_its_oxygens_on_Hf": 0.56}}, "Si_O_Si_bridges": 42, "oxygens_on_one_Si": 12, "O_O_bonds": 0}, "structure_from_the_learned_potentials": {"cell_angstrom": [10.5, 10.5, 30.0], "elements": "O O O O O Si Si O Si Si Si Si O O O O O O Si O O O Si O Si Si O Si Si O O O O O O Si O O O O Si O O O O Si Si Si O O O Si Si Si O O O O O O O Si O O O Si O O Si Si O O Hf O O O Hf Hf O O O O Hf O O Hf O O Hf O Hf O O O Hf O O O O O Hf Hf O O O O O O O Hf O O O O O O O Hf Hf Hf Hf O O O O O Hf O O Hf Hf O O Hf Hf O O Hf Hf O Hf Hf O O O O O O O O O O Sr O Th O Th Th Sr O Th Th O O O Th", "tags": "0001110111010010110000111011001110100011000101001010110000100111100011111221121121211121112222111222211222222112111211222111222222121121121112211111111111111111111111", "positions_angstrom": [[0.65, 7.372, 8.784], [7.923, 1.244, 9.013], [8.606, 9.774, 6.0], [1.535, 3.709, 10.162], [3.026, 7.086, 13.647], [7.826, 6.873, 10.193], [7.054, 9.508, 6.442], [6.725, 7.718, 11.06], [8.061, 2.818, 9.34], [6.289, 8.53, 12.41], [3.577, 5.791, 7.375], [2.847, 5.48, 13.25], [9.646, 9.429, 8.307], [1.666, 3.479, 5.448], [9.121, 7.831, 10.308], [0.365, 2.667, 7.546], [3.877, 4.546, 14.137], [2.945, 5.412, 11.605], [6.63, 6.561, 7.178], [2.725, 1.775, 7.069], [2.504, 6.864, 6.775], [7.392, 6.573, 8.622], [0.286, 3.05, 10.93], [2.993, 0.33, 11.162], [5.432, 3.313, 11.173], [6.426, 0.661, 8.75], [5.415, 0.388, 9.942], [8.81, 4.74, 12.277], [10.016, 9.482, 6.739], [9.395, 3.806, 5.675], [9.472, 2.943, 10.039], [8.234, 5.452, 10.899], [5.01, 9.522, 12.074], [0.58, 0.2, 6.556], [5.125, 1.841, 11.988], [1.262, 1.297, 7.559], [8.175, 3.65, 7.988], [7.003, 2.709, 5.748], [6.746, 3.124, 10.229], [4.157, 3.561, 10.19], [0.353, 3.848, 6.399], [1.536, 0.612, 8.988], [5.041, 6.431, 7.466], [10.266, 4.027, 12.099], [3.737, 4.37, 6.629], [2.383, 7.656, 15.012], [5.783, 1.675, 6.058], [3.136, 2.977, 6.064], [5.617, 4.528, 12.17], [4.432, 2.27, 5.331], [5.188, 0.624, 14.699], [7.929, 3.869, 6.401], [2.896, 4.594, 10.203], [1.484, 0.337, 10.569], [6.676, 9.743, 8.015], [6.801, 7.912, 6.273], [5.627, 1.62, 7.692], [6.175, 0.134, 5.616], [5.853, 7.424, 13.537], [0.434, 5.36, 7.016], [0.163, 8.031, 6.322], [10.305, 8.55, 9.514], [0.678, 9.415, 10.602], [0.85, 8.266, 14.853], [3.386, 8.769, 15.651], [0.928, 6.899, 7.229], [2.892, 5.455, 8.806], [7.207, 5.324, 6.291], [4.605, 0.39, 11.324], [10.273, 9.114, 15.848], [6.966, 10.359, 16.948], [0.692, 1.525, 11.366], [8.068, 6.844, 17.222], [1.488, 0.156, 22.656], [10.232, 8.262, 24.667], [5.561, 1.889, 19.36], [6.068, 0.064, 18.656], [3.235, 1.573, 23.14], [4.282, 0.858, 17.489], [10.384, 1.56, 21.004], [6.737, 0.203, 24.611], [7.709, 5.504, 18.672], [10.233, 6.822, 23.143], [6.075, 3.211, 15.274], [4.879, 6.193, 18.913], [8.435, 5.518, 20.488], [4.984, 7.936, 22.853], [8.965, 8.149, 15.87], [1.531, 0.109, 20.601], [0.365, 3.47, 15.938], [4.985, 9.409, 24.241], [8.496, 5.408, 22.657], [3.234, 0.204, 24.613], [8.481, 7.934, 22.855], [3.573, 2.192, 18.992], [2.796, 1.79, 20.926], [10.236, 6.438, 17.545], [6.731, 8.262, 24.669], [4.984, 2.688, 22.849], [6.736, 5.452, 24.612], [4.985, 4.159, 24.24], [1.397, 3.963, 20.592], [6.247, 9.071, 20.161], [10.237, 5.453, 24.616], [3.235, 5.454, 24.614], [3.235, 8.264, 24.667], [8.496, 0.156, 22.657], [1.487, 5.406, 22.657], [10.237, 0.202, 24.614], [0.376, 7.593, 19.039], [9.871, 4.045, 20.562], [8.485, 2.685, 22.854], [6.756, 6.586, 21.071], [10.46, 9.376, 20.208], [3.683, 6.628, 21.07], [1.484, 7.934, 22.856], [1.62, 3.259, 18.748], [2.834, 9.803, 17.371], [3.233, 6.824, 23.142], [6.732, 6.823, 23.143], [1.485, 9.409, 24.242], [9.878, 0.144, 15.491], [3.995, 3.531, 17.386], [1.957, 0.677, 18.688], [4.989, 0.16, 22.656], [10.237, 3.012, 24.664], [8.485, 9.408, 24.242], [6.733, 3.013, 24.666], [1.488, 2.685, 22.853], [1.487, 4.158, 24.242], [8.368, 9.067, 20.546], [3.237, 3.012, 24.666], [7.936, 0.424, 19.906], [5.214, 5.154, 20.615], [6.734, 1.575, 23.141], [9.84, 6.961, 20.895], [7.872, 3.612, 12.973], [8.488, 4.158, 24.241], [4.371, 8.151, 19.938], [7.106, 3.808, 20.602], [8.65, 2.338, 20.21], [10.236, 1.572, 23.14], [4.986, 5.409, 22.656], [3.153, 9.492, 20.65], [0.615, 9.219, 17.29], [7.227, 9.512, 13.307], [2.19, 6.404, 16.052], [8.913, 2.45, 18.316], [1.37, 5.752, 19.685], [2.426, 7.928, 18.596], [2.196, 0.92, 16.052], [6.3, 7.082, 16.3], [7.417, 1.421, 13.817], [3.614, 4.074, 20.098], [10.358, 5.534, 15.23], [8.157, 5.194, 15.994], [3.993, 2.298, 15.348], [5.915, 9.082, 15.405], [6.819, 3.573, 17.564], [4.685, 9.06, 18.093], [2.902, 5.506, 18.006], [0.258, 1.66, 17.025], [1.358, 5.147, 13.732], [8.618, 8.118, 18.862], [8.819, 5.88, 13.43], [6.398, 5.193, 14.164]]}, "structure_after_r2SCAN": {"cell_angstrom": [10.5, 10.5, 30.0], "elements": "O O O O O Si Si O Si Si Si Si O O O O O O Si O O O Si O Si Si O Si Si O O O O O O Si O O O O Si O O O O Si Si Si O O O Si Si Si O O O O O O O Si O O O Si O O Si Si O O Hf O O O Hf Hf O O O O Hf O O Hf O O Hf O Hf O O O Hf O O O O O Hf Hf O O O O O O O Hf O O O O O O O Hf Hf Hf Hf O O O O O Hf O O Hf Hf O O Hf Hf O O Hf Hf O Hf Hf O O O O O O O O O O Sr O Th O Th Th Sr O Th Th O O O Th", "tags": "0001110111010010110000111011001110100011000101001010110000100111100011111221121121211121112222111222211222222112111211222111222222121121121112211111111111111111111111", "positions_angstrom": [[0.65, 7.372, 8.784], [7.923, 1.244, 9.013], [8.606, 9.774, 6.0], [1.523, 3.731, 10.186], [2.864, 7.316, 13.482], [7.82, 6.869, 10.181], [7.054, 9.508, 6.442], [6.718, 7.728, 11.04], [8.054, 2.817, 9.334], [6.253, 8.569, 12.359], [3.577, 5.791, 7.375], [2.775, 5.68, 13.176], [9.646, 9.429, 8.307], [1.666, 3.479, 5.448], [9.121, 7.812, 10.311], [0.365, 2.667, 7.546], [3.842, 4.84, 14.104], [2.939, 5.497, 11.553], [6.63, 6.561, 7.178], [2.725, 1.775, 7.069], [2.504, 6.864, 6.775], [7.392, 6.573, 8.622], [0.271, 3.061, 10.929], [2.962, 0.343, 11.154], [5.403, 3.305, 11.128], [6.426, 0.661, 8.75], [5.415, 0.379, 9.939], [8.77, 4.738, 12.232], [10.016, 9.482, 6.739], [9.395, 3.806, 5.675], [9.465, 2.944, 10.031], [8.194, 5.419, 10.844], [4.944, 9.524, 12.042], [0.58, 0.2, 6.556], [5.06, 1.865, 11.945], [1.262, 1.297, 7.559], [8.175, 3.65, 7.988], [7.003, 2.709, 5.748], [6.727, 3.114, 10.208], [4.132, 3.573, 10.154], [0.353, 3.848, 6.399], [1.536, 0.612, 8.988], [5.041, 6.431, 7.466], [10.232, 4.033, 12.096], [3.737, 4.37, 6.629], [2.179, 7.935, 14.804], [5.783, 1.675, 6.058], [3.136, 2.977, 6.064], [5.578, 4.519, 12.127], [4.432, 2.27, 5.331], [4.998, 0.782, 14.6], [7.929, 3.869, 6.401], [2.884, 4.612, 10.193], [1.456, 0.342, 10.565], [6.676, 9.743, 8.015], [6.801, 7.912, 6.273], [5.627, 1.62, 7.692], [6.175, 0.134, 5.616], [5.761, 7.484, 13.48], [0.434, 5.36, 7.016], [0.163, 8.031, 6.322], [10.297, 8.544, 9.514], [0.654, 9.421, 10.605], [0.683, 8.597, 14.585], [3.163, 9.051, 15.459], [0.928, 6.899, 7.229], [2.892, 5.455, 8.806], [7.207, 5.324, 6.291], [4.57, 0.406, 11.3], [10.098, 9.394, 15.612], [6.753, 10.557, 16.78], [0.677, 1.537, 11.368], [7.94, 7.097, 17.076], [1.234, 0.422, 22.533], [9.979, 8.528, 24.543], [5.337, 2.119, 19.234], [5.836, 0.299, 18.457], [2.982, 1.839, 23.017], [4.059, 1.116, 17.347], [10.159, 1.813, 20.874], [6.483, 0.469, 24.488], [7.519, 5.81, 18.556], [9.98, 7.088, 23.02], [5.937, 3.341, 15.259], [4.551, 6.428, 18.752], [8.181, 5.711, 20.378], [4.73, 8.202, 22.73], [8.874, 8.336, 15.698], [1.288, 0.353, 20.462], [0.304, 3.773, 15.926], [4.731, 9.675, 24.118], [8.242, 5.674, 22.534], [2.981, 0.47, 24.49], [8.228, 8.2, 22.732], [3.365, 2.431, 18.861], [2.523, 2.072, 20.805], [10.132, 6.655, 17.449], [6.477, 8.528, 24.546], [4.731, 2.953, 22.726], [6.482, 5.718, 24.489], [4.731, 4.425, 24.117], [1.153, 4.121, 20.487], [6.008, 9.269, 19.924], [9.984, 5.719, 24.493], [2.981, 5.72, 24.491], [2.982, 8.53, 24.544], [8.242, 0.422, 22.534], [1.233, 5.672, 22.534], [9.983, 0.468, 24.491], [0.166, 7.78, 18.985], [9.637, 4.268, 20.454], [8.232, 2.951, 22.731], [6.517, 6.829, 20.949], [10.246, 9.605, 20.098], [3.46, 6.915, 20.948], [1.23, 8.2, 22.733], [1.369, 3.48, 18.63], [2.587, 10.055, 17.183], [2.98, 7.09, 23.019], [6.479, 7.089, 23.02], [1.232, 9.675, 24.119], [9.623, 0.421, 15.276], [3.751, 3.773, 17.269], [1.734, 0.917, 18.549], [4.736, 0.426, 22.533], [9.983, 3.278, 24.541], [8.232, 9.674, 24.119], [6.48, 3.279, 24.542], [1.234, 2.951, 22.729], [1.234, 4.424, 24.118], [8.109, 9.266, 20.358], [2.984, 3.278, 24.543], [7.7, 0.638, 19.756], [4.909, 5.46, 20.477], [6.48, 1.841, 23.018], [9.555, 7.209, 20.771], [7.854, 3.641, 13.001], [8.235, 4.424, 24.118], [4.084, 8.4, 19.706], [6.886, 4.028, 20.43], [8.41, 2.547, 20.054], [9.983, 1.837, 23.017], [4.732, 5.675, 22.532], [2.923, 9.755, 20.508], [0.451, 9.569, 17.03], [7.143, 9.585, 13.265], [1.976, 6.724, 15.886], [8.69, 2.682, 18.169], [1.157, 5.966, 19.621], [2.179, 8.169, 18.46], [1.991, 1.193, 15.902], [6.153, 7.33, 16.266], [7.438, 1.449, 13.972], [3.371, 4.309, 19.97], [10.231, 5.752, 15.09], [8.034, 5.416, 15.884], [3.856, 2.496, 15.22], [5.632, 9.226, 15.259], [6.573, 3.888, 17.52], [4.438, 9.311, 17.88], [2.558, 5.679, 17.842], [0.086, 1.904, 16.906], [1.298, 5.29, 13.646], [8.475, 8.396, 18.67], [8.751, 5.964, 13.303], [6.338, 5.283, 14.06]]}, "run_times": ["melt and quench of 2 cells with the learned potential PET-MAD, 64 runs (166 atoms): 2,112 to 5,669 s each on 4 vCPUs (AMD EPYC, Intel Xeon).", "r²SCAN relaxation, 128 runs (166 atoms): 172 to 1,540 s each on 16 vCPUs (AMD EPYC, Intel Xeon).", "HSE06 single point, 4 runs (166 atoms): 456 to 964 s each on 16 vCPUs (AMD EPYC, Intel Xeon)."]}